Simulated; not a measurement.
{"step": "cyclo[C(CH3)(SiH)CHCHCHCH]* → (MeCp)* + SiH*", "abbreviations": {"MeCp": "methylcyclopentadienyl, C6H7"}, "face": "PtSi(011)", "about": "Part of a network of reactions for the thermal atomic layer deposition of PtSi on itself. The slab was cut from the crystal at rev-vdW-DF2's lattice (a = 5.657, b = 3.626, c = 5.967 Å), and is 8.2 Å thick, with its lowest 50% of atoms held and Si outermost. In rev-vdW-DF2 it had the lowest surface energy of 37 endings of 9 low-index faces that aren't polar, each in its smallest cell, at chemical potentials midway between those of the film's equilibria with its two neighbouring solids. In rev-vdW-DF2's tests of this slab with Cl, CO and an adatom, a finer k-mesh than the energies' moved an energy of adsorption by up to 0.02 eV (1.4%), and more held layers by 0.11 eV (9.7%), where the percentages are of those energies' mean size.", "method": "Plane-wave PAW DFT in our DFT code. rev-vdW-DF2 made the structures and vibrations, from starts that learned potentials proposed, and r²SCAN+rVV10, optB88-vdW and RPBE are single points on those structures. optB88-vdW is close kin to rev-vdW-DF2, so their agreement shows little, and RPBE has no dispersion, so it binds large fragments too weakly. A star marks what is adsorbed. Each fragment is alone in its cell on a clean face, where a film that grows is crowded and rough. Energies are electronic, with no zero-point energy unless they say so. The slab is Pt48Si48, with its lowest 48 atoms held, in a cell of 1.58 nm² by 25 Å, with a dipole correction. Its k-mesh is 2×2 shifted for structures and 2×2 shifted for energies, which are extrapolated from a Gaussian smearing of 0.2 eV. Each energy had a search for lower electronic states. rev-vdW-DF2's also tested for a magnet, and the other methods have spin only where it found one. Wavenumbers are with the slab held still, so by the reduced mass the stretch of a bond to one of its atoms is too low, by up to about half where that atom is much the lighter. Reactants and products are each at their lowest found, and apart, from runs that aren't among those timed here. Atoms count as bonded within 1.22 times the sum of their covalent radii plus 0.1 Å, and hollows of different stacking aren't told apart.", "search": "The learned potential PET-MAD began 18 scans and 40 guesses with the bonds half made, and refined the lowest, which it also tried at 24 other places. Another learned potential climbed from 32 copies of the lowest tops. DFT tried 2 of the lowest paths, and a lower one may exist. Moves between sites and conformers are taken to be faster than the step. One calculator jumped between all these structures, which is the likely cause of any warning on its trajectory's energy.", "known_errors": ["Against 15 barriers of small molecules on Ru, Rh, Ir and NiAl, derived from measurements (three are those of functionals that match molecular beams, one of them RPBE), the mean absolute error was 0.41 eV (46% of the mean size) in rev-vdW-DF2, 0.50 (55%) in r²SCAN+rVV10, 0.35 (39%) in optB88-vdW and 0.16 (18%) in RPBE. On average rev-vdW-DF2 put the 7 from the gas 0.56 eV (77%) too low, the 5 splittings on the surface 0.29 eV (31%) too low and the 3 recombinations 0.28 eV (22%) too high. In rev-vdW-DF2, 29 differences between them of over 0.2 eV (0.87 on average) were 58% off, and 86% had the right sign. So rev-vdW-DF2 missed our pass mark (0.2 eV and 25%, with differences under 50% off and 85% right in sign). RPBE met it. Trends between faces are barely tested. No measured case had a halogen, a precursor or a large ligand, or was on Mo or a silicide.", "A random 162 steps were searched again on PET-MAD alone, about three times as hard and from another seed. In rev-vdW-DF2 its top was over 0.1 eV lower (about 14% of a typical barrier) in 24, and that much higher in 11. Only 10 of the lower ones were converged saddles that lead to the products, and those were at most 0.5 eV lower.", "As a test of the program alone, VASP made r²SCAN+rVV10 single points on the same structures for 1099 steps of smaller fragments without spin. Its barriers differed from our DFT code's by a mean 0.004 eV (0.6% of their mean size), and by at most 0.03."], "outcome": "The top is a saddle that was converged on DFT's forces, with a negative curvature along its mode. DFT relaxations from its two sides gave the structures before and after it. Those could stop at 0.05 eV/Å, so either may be a shelf and no true minimum.", "top_above_the_reactants_eV": {"rev-vdW-DF2": 0.62, "r²SCAN+rVV10": 0.68, "optB88-vdW": 0.58, "RPBE": 0.47, "range": "0.21 eV, 36% of their mean size (0.10 eV without RPBE)"}, "reaction_energy_eV": {"rev-vdW-DF2": 0.13, "r²SCAN+rVV10": 0.11, "optB88-vdW": 0.15, "RPBE": -0.04, "range": "0.19 eV, 177% of their mean size (0.04 eV without RPBE)", "signs": "differ, but only by RPBE's"}, "rates": {"about": "By transition-state theory, at kT/h over the highest in free energy of the top and the two sides, with no tunnelling, diffusion or count of equivalent paths. Where two fragments meet, a constant is per site, and is to be multiplied by both coverages. The adsorbate's atoms vibrate harmonically on a rigid slab, with imaginary modes and those under 50 cm⁻¹ raised to that, which understates the entropy of what is loosely bound.", "°C": [200, 300, 400], "forward": {"rev-vdW-DF2_zero_point_change_to_the_top_eV": -0.06, "rev-vdW-DF2_prefactor_over_the_top_at_300_°C_per_s": "2.0e+13", "log10_rate_constant_per_s": {"rev-vdW-DF2": [7.3, 8.4, 9.2], "r²SCAN+rVV10": [6.7, 7.9, 8.8], "optB88-vdW": [7.8, 8.8, 9.5], "RPBE": [8.9, 9.8, 10.3], "range": [2.2, 1.9, 1.5], "range_without_RPBE": [1.1, 0.9, 0.7]}}, "backward": {"rev-vdW-DF2_zero_point_change_to_the_top_eV": -0.01, "rev-vdW-DF2_prefactor_over_the_top_at_300_°C_per_s": "3.5e+12", "log10_rate_constant_per_s": {"rev-vdW-DF2": [7.4, 8.3, 9.0], "r²SCAN+rVV10": [6.6, 7.7, 8.4], "optB88-vdW": [8.1, 8.9, 9.4], "RPBE": [7.3, 8.2, 8.9], "range": [1.5, 1.2, 1.0], "range_without_RPBE": [1.5, 1.2, 1.0]}}}, "in_rev-vdW-DF2": {"apart": {"cyclo[C(CH3)(SiH)CHCHCHCH]*": "Si to 2 Pt; C to 1 Si (×2)", "(MeCp)*": "C to 1 Si (×2); C to 1 Pt", "SiH*": "Si to 2 Pt and 1 Si"}, "along_the_path": {"before": {"eV_against_the_top_on_the_structures_mesh": -0.57, "parting_C5–Si6_Å": 2.0, "bonded": "Si to 2 Pt and 1 Si; C to 1 Si (×2)"}, "top": {"eV_against_the_top_on_the_structures_mesh": 0.0, "parting_C5–Si6_Å": 2.81, "bonded": "Si to 2 Pt and 1 Si; C to 1 Si (×2)"}, "after": {"eV_against_the_top_on_the_structures_mesh": -0.06, "parting_C5–Si6_Å": 3.41, "bonded": "Si to 2 Pt and 1 Si; C to 1 Si (×2)"}}, "at_the_top": {"bonds_to_the_slab_Å": {"Si6–Si(s)": [2.42], "Si6–Pt(s)": [2.45, 2.58], "C12–Si(s)": [1.95], "C14–Si(s)": [2.02]}, "own_bonds_Å": {"C1–C5": 1.5, "Si6–H7": 1.51, "C5–C8": 1.42, "C8–C10": 1.37, "C10–C12": 1.49, "C5–C14": 1.49, "C12–C14": 1.57}, "bader_charge_e": -0.49, "bader_charges_e": {"C1": 0.03, "C5": -0.07, "Si6": 1.07, "C8": -0.02, "C10": -0.04, "C12": -0.57, "C14": -0.5}, "work_function_eV": {"clean": 5.07, "with_it": 4.36}, "d_band_centre_of_the_bonded_atoms_when_clean_eV": -3.4, "largest_move_of_a_slab_atom_Å": 0.34, "wavenumbers_cm-1": "122i 81 102 143 177 202 213 233 273 295 347 387 544 565 598 612 640 730 770 840 865 904 951 971 990 1000 1015 1076 1132 1169 1239 1252 1358 1386 1418 1443 1455 2031 2886 2900 2949 2952 3029 3090 3114", "structure_Å": "C1 0.00 0.00 3.36; H2 0.02 0.95 2.79; H3 0.99 -0.17 3.79; H4 -0.71 0.15 4.19; C5 -0.47 -1.14 2.51; Si6 1.81 -0.79 0.91; H7 2.59 -0.07 1.99; C8 -0.07 -2.50 2.64; H9 0.88 -2.82 3.07; C10 -1.05 -3.35 2.16; H11 -0.98 -4.44 2.14; C12 -2.24 -2.59 1.71; H13 -3.11 -2.79 2.37; C14 -1.80 -1.09 1.85; H15 -2.52 -0.49 2.43; Pt(s) 3.22 -0.45 -1.22; Pt(s) 0.50 0.40 -0.79; Si(s) 2.94 -2.74 0.03; Si(s) -2.88 -3.08 -0.07; Si(s) -1.73 -0.15 0.06"}}, "run_times": ["a search for a fragment's poses with the learned potential PET-MAD (111 atoms): 1,155 s on 16 vCPUs (Intel Xeon).", "a search for a step's saddles with the learned potential PET-MAD (111 atoms): 729 s on 16 vCPUs (AMD EPYC).", "rev-vdW-DF2 search for a saddle and its ends in our DFT code, with the learned potential PET-MAD choosing the steps, 2 runs (111 atoms): 398 to 1,099 s each on 16 vCPUs (AMD EPYC, Intel Xeon).", "rev-vdW-DF2 relaxation of a slab in our DFT code (96 atoms): 43 s on 16 vCPUs (AMD EPYC).", "rev-vdW-DF2 single point on a slab in our DFT code, with a search for lower electronic states, 3 runs (96 to 111 atoms): 25 to 295 s each on 16 vCPUs (AMD EPYC).", "r²SCAN+rVV10 single point on a slab in our DFT code, with a search for lower electronic states, 2 runs (96 to 111 atoms): 137 to 176 s each on 16 vCPUs (AMD EPYC).", "optB88-vdW single point on a slab in our DFT code, with a search for lower electronic states, 2 runs (96 to 111 atoms): 42 to 53 s each on 16 vCPUs (AMD EPYC).", "RPBE single point on a slab in our DFT code, with a search for lower electronic states, 2 runs (96 to 111 atoms): 25 to 46 s each on 16 vCPUs (AMD EPYC, Intel Xeon).", "searches for saddles and their ends with a learned potential, and not DFT (111 atoms): 17 s on one shared H100.", "rev-vdW-DF2 force constants of an adsorbate by finite differences in our DFT code, 3 runs (111 atoms): 608 to 1,070 s each on 16 vCPUs (AMD EPYC, Intel Xeon)."]}